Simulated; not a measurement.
{"step": "Si2H6* → 2 SiH3*", "covered_by": "CH3*, 6 in the cell, or 4.8 a nm²", "face": "tetragonal WSi₂(112)", "about": "Part of a network of reactions for the thermal atomic layer deposition of WSi2 on itself. The slab was cut from the crystal at rev-vdW-DF2's lattice (a = 3.226, c = 7.858 Å), and is 8.4 Å thick, with its lowest 57% of atoms held and Si outermost. In rev-vdW-DF2 it had the lowest surface energy of 19 endings of 9 low-index faces that aren't polar, each in its smallest cell, at chemical potentials midway between those of the film's equilibria with its two neighbouring solids. In rev-vdW-DF2's tests of this slab with Cl, CO and an adatom, a finer k-mesh than the energies' moved an energy of adsorption by up to 0.005 eV (0.3%), a wider cell (where the site was the same) by 0.04 eV (2.4%), and more held layers by 0.09 eV (5.5%), where the percentages are of those energies' mean size. Its outer atoms shift off their symmetric places, in patterns that lie within 0.02 eV a cell of one another. The film is taken to be this form of the crystal, though it may grow in another, or be amorphous.", "method": "Plane-wave PAW DFT in our DFT code. rev-vdW-DF2 made the structures and vibrations, from starts that learned potentials proposed, and r²SCAN+rVV10, optB88-vdW and RPBE are single points on those structures. optB88-vdW is close kin to rev-vdW-DF2, so their agreement shows little. RPBE has no dispersion, so it binds large fragments too weakly, to the slab and to each other. A star marks what is adsorbed. Energies are electronic, with no zero-point energy unless they say so. PET-MAD ran with D3 dispersion. The slab is W24Si60, with its lowest 48 atoms held, in a cell of 1.24 nm² by 27.5 Å, with a dipole correction. Its k-mesh is 2×2 shifted for structures and 3×3 for energies, which are extrapolated from a Gaussian smearing of 0.2 eV. Each energy had a search for lower electronic states. rev-vdW-DF2's also tested for a magnet, and the other methods have spin only where it found one. In a bond or a structure the slab's atoms are marked (s) and the layer's (l), and z is from the slab's highest atom under the layer alone. Atoms count as bonded within 1.22 times the sum of their covalent radii plus 0.1 Å, and hollows of different stacking aren't told apart. Wavenumbers are with the slab held still, so by the reduced mass the stretch of a bond to one of its atoms is too low, by up to about half where that atom is much the lighter. The layer is held still too, so the stretch of a heavy atom's bond to one of its light atoms can be several times too low. The layer's copies are spectators, and whatever the equation names is added to them. Every structure has that same count, which stay whole on the slab but are arranged anew, and its energy is taken against the layer alone, as its own search arranged it, which needn't be the lowest way. What is added can squeeze the spectators into the rest of a small cell, which can cost more than on a wide face at this coverage. Only a metal atom that is added, bare or in a complex, may bond to spectators, and not if one of its ligands is their like. Any other bond to one counts as another species, and so as another step. Whether such a layer would form, or last at a process's temperature, isn't tested here. Each reactant and product is at its lowest found, in a cell of its own with the whole layer. But Si2H6* was sought by landing the free molecule, so a lower form may lie behind a barrier. A path may pass through such a form, and the values still count from the given one.", "the_layer_alone_in_rev-vdW-DF2": {"copies_by_their_bonds": {"C to 1 Si": 6}}, "search": "The learned potential PET-MAD began 18 scans and 40 guesses with the bonds half made, tried tops in 80 further arrangements of the spectators, and refined the lowest. DFT tried 3 of its lowest paths, and a lower one may exist. Moves between sites, of the spectators too, are taken to be faster than the step.", "known_errors": ["Against 15 barriers of small molecules on Ru, Rh, Ir and NiAl, derived from measurements (three are those of functionals that match molecular beams, one of them RPBE), the mean absolute error was 0.41 eV (46% of the mean size) in rev-vdW-DF2, 0.50 (55%) in r²SCAN+rVV10, 0.35 (39%) in optB88-vdW and 0.16 (18%) in RPBE. On average rev-vdW-DF2 put the 7 from the gas 0.56 eV (77%) too low, the 5 splittings on the surface 0.29 eV (31%) too low and the 3 recombinations 0.28 eV (22%) too high. In rev-vdW-DF2, 29 differences between them of over 0.2 eV (0.87 on average) were 58% off, and 86% had the right sign. So rev-vdW-DF2 missed our pass mark (0.2 eV and 25%, with differences under 50% off and 85% right in sign). RPBE met it. Trends between faces are barely tested. No measured case had a halogen, a precursor or a large ligand, or was on Mo or a silicide.", "That check is of clean faces. Among spectators only two values were checked, water's binding among O on Ru and CO's barrier to burning among O on Rh (with 0.44 of a layer, against the measured 0.5), and the mean absolute error was 0.18 eV (20% of the mean size) in rev-vdW-DF2, 0.33 (37%) in r²SCAN+rVV10, 0.18 (21%) in optB88-vdW and 0.27 (30%) in RPBE. These are too few for a pass.", "A lower arrangement may exist. A fragment that is no step's reactant has seldom had such a start.", "Of 161 random states and tops on covered faces, a search twice as long from another seed found one lower by over 0.1 eV for 29 (18%), by 1.12 eV at most, and only a higher one for 25. It found one for 1 of the 2 that had none.", "In 14 random cases with no spin in the narrower cells, VASP's r²SCAN+rVV10 gave the saddles' heights over their two ends within 0.008 eV of this program's on average (1.0% of their mean size), and 0.04 eV at worst."], "outcome": "The top is a saddle that was converged on DFT's forces, with a negative curvature along its mode. DFT relaxations from its two sides gave the structures before and after it. Those could stop at 0.05 eV/Å, so either may be a shelf and no true minimum.", "top_above_the_reactants_eV": {"covered": {"rev-vdW-DF2": 1.75, "r²SCAN+rVV10": 1.87, "optB88-vdW": 1.78, "RPBE": 2.68, "range": "0.93 eV, 46% of their mean size (0.12 eV without RPBE)"}, "clean": {"rev-vdW-DF2": 0.55, "r²SCAN+rVV10": 0.49, "optB88-vdW": 0.66, "RPBE": 0.73}}, "top_above_the_free_molecule_eV": {"covered": {"rev-vdW-DF2": 1.5, "r²SCAN+rVV10": 1.62, "optB88-vdW": 1.44, "RPBE": 2.86, "range": "1.42 eV, 77% of their mean size (0.18 eV without RPBE)", "signs": "agree"}, "clean": {"rev-vdW-DF2": 0.16, "r²SCAN+rVV10": 0.11, "optB88-vdW": 0.19, "RPBE": 0.94}}, "top_above_the_products_eV": {"covered": {"rev-vdW-DF2": 1.82, "r²SCAN+rVV10": 2.09, "optB88-vdW": 1.68, "RPBE": 1.58, "range": "0.51 eV, 28% of their mean size (0.41 eV without RPBE)"}, "clean": {"rev-vdW-DF2": 1.93, "r²SCAN+rVV10": 2.04, "optB88-vdW": 2.01, "RPBE": 2.16}}, "reaction_energy_eV": {"covered": {"rev-vdW-DF2": -0.07, "r²SCAN+rVV10": -0.21, "optB88-vdW": 0.11, "RPBE": 1.1, "range": "1.31 eV, 352% of their mean size (0.32 eV without RPBE)", "signs": "differ"}, "clean": {"rev-vdW-DF2": -1.38, "r²SCAN+rVV10": -1.55, "optB88-vdW": -1.35, "RPBE": -1.43}}, "rise_of_the_top_from_the_clean_face_eV": {"rev-vdW-DF2": 1.34, "r²SCAN+rVV10": 1.51, "optB88-vdW": 1.25, "RPBE": 1.93, "range": "0.68 eV, 45% of their mean size (0.26 eV without RPBE)", "signs": "agree"}, "rates": {"about": "By transition-state theory, at kT/h over the highest in free energy of the top and the two sides, with no tunnelling, diffusion or count of equivalent paths. Where two fragments meet, a constant is per site, and is to be multiplied by both coverages. The adsorbate's atoms vibrate harmonically on a rigid slab, with imaginary modes and those under 50 cm⁻¹ raised to that, which understates the entropy of what is loosely bound. They leave out the layer's own vibrations and the entropy of its arrangements.", "°C": [200, 300, 400], "forward": {"rev-vdW-DF2_zero_point_change_to_the_top_eV": -0.02, "rev-vdW-DF2_prefactor_over_the_top_at_300_°C_per_s": "2.4e+11", "log10_rate_constant_per_s": {"rev-vdW-DF2": [-7.0, -3.8, -1.5], "r²SCAN+rVV10": [-8.3, -4.9, -2.5], "optB88-vdW": [-7.4, -4.1, -1.8], "RPBE": [-16.9, -12.0, -8.5], "range": [9.9, 8.2, 7.0], "range_without_RPBE": [1.3, 1.1, 1.0]}}, "backward": {"rev-vdW-DF2_zero_point_change_to_the_top_eV": -0.07, "rev-vdW-DF2_prefactor_over_the_top_at_300_°C_per_s": "1.2e+14", "log10_rate_constant_per_s": {"rev-vdW-DF2": [-4.6, -1.3, 1.1], "r²SCAN+rVV10": [-7.5, -3.7, -0.9], "optB88-vdW": [-3.1, 0.0, 2.2], "RPBE": [-2.1, 0.8, 2.9], "range": [5.4, 4.5, 3.8], "range_without_RPBE": [4.4, 3.7, 3.1]}}, "from_the_gas": {"about": "Of an ideal gas that is trapped at every collision, and then either leaves or takes this step, on 15 sites a nm². It assumes a free way to where the path begins, which may be a ready hole in the layer, so the real chance may be orders of magnitude lower.", "collisions_per_site_and_s_at_10_Pa": [10000.0, 9300.0, 8600.0], "log10_chance_per_collision_if_the_way_in_is_free": {"rev-vdW-DF2": [-20.2, -17.2, -15.1], "r²SCAN+rVV10": [-21.4, -18.2, -16.0], "optB88-vdW": [-19.5, -16.6, -14.6], "RPBE": [-34.6, -29.2, -25.3], "range": [15.1, 12.6, 10.7], "range_without_RPBE": [1.9, 1.6, 1.4]}}}, "in_rev-vdW-DF2": {"apart": {"Si2H6*": "it lies clear of the slab", "SiH3*": "Si to 1 Si and 1 W"}, "along_the_path": {"before": {"eV_against_the_top_on_the_structures_mesh": -0.88, "parting_Si1–Si5_Å": 2.35, "bonded": "it lies clear of the slab"}, "top": {"eV_against_the_top_on_the_structures_mesh": 0.0, "parting_Si1–Si5_Å": 2.55, "bonded": "Si to 1 Si"}, "after": {"eV_against_the_top_on_the_structures_mesh": -1.27, "parting_Si1–Si5_Å": 3.44, "bonded": "Si to 1 Si and 1 W; Si to 1 Si"}}, "at_the_top": {"bonds_to_the_slab_Å": {"Si5–Si(s)": [2.58]}, "own_bonds_Å": {"Si1–H2": 1.5, "Si1–H3": 1.49, "Si1–H4": 1.49, "Si1–Si5": 2.55, "Si5–H6": 1.5, "Si5–H7": 1.51, "Si5–H8": 1.51}, "bader_charge_e": -0.01, "bader_charges_e": {"Si1": 1.94, "H2": -0.63, "H3": -0.65, "H4": -0.64, "Si5": 1.87, "H6": -0.64, "H7": -0.62, "H8": -0.63}, "work_function_eV": {"the_layer_alone": 4.12, "with_it": 4.26}, "wavenumbers_cm-1": "160i 60 89 99 130 165 275 321 415 451 505 543 793 833 863 894 924 935 1998 2047 2093 2131 2164 2195", "to_the_nearest_spectators_Å": ["H4–H(l) 2.12", "H3–H(l) 2.30", "H3–H(l) 2.85"], "structure_Å": "Si1 0.00 0.00 2.52; H2 0.19 -0.79 3.78; H3 -1.26 -0.46 1.88; H4 -0.11 1.44 2.88; Si5 2.49 -0.45 2.17; H6 2.42 -1.85 2.69; H7 3.83 -0.23 1.52; H8 2.52 0.50 3.35; Si(s) 1.39 0.06 -0.11; H(l) -1.32 3.12 2.42; H(l) -2.48 -2.37 2.33; H(l) -4.06 -0.05 2.25"}}, "notes": ["In RPBE the reactant lies above the free molecule at this structure, so barriers and rates from that state mean little there."], "doubts": ["Some of these results are doubtful; see the notes after them."], "notes_on_the_results": {"doubts": ["In rev-vdW-DF2 2 of 3 starts of SiH3* on the clean face didn't stay as they were. The lowest of those became SiH2* + H*, 0.44 eV below the given state, which may be short-lived."]}, "run_times": ["a search for a fragment's layers with the learned potential PET-MAD (156 atoms): 7,983 s on 16 vCPUs (AMD EPYC).", "anneals by molecular dynamics, and relaxations with a learned potential, and not DFT (108 atoms): 103 s on one shared H100.", "relaxations with a learned potential, and not DFT (108 atoms): 1 s on one shared H100.", "rev-vdW-DF2 relaxation of a slab in our DFT code, 2 runs (108 atoms): 119 to 173 s each on 16 vCPUs (AMD EPYC, Intel Xeon).", "rev-vdW-DF2 single point on a slab in our DFT code, with a search for lower electronic states, 4 runs (108 to 116 atoms): 53 to 452 s each on 16 vCPUs (AMD EPYC, Intel Xeon).", "a search for a fragment's poses with the learned potential PET-MAD (92 atoms): 310 s on 16 vCPUs (AMD EPYC).", "a search for a step's saddles with the learned potential PET-MAD, 2 runs (92 to 116 atoms): 1,187 to 3,154 s each on 16 vCPUs (AMD EPYC).", "a search for a fragment's poses among spectators with the learned potential PET-MAD (116 atoms): 433 s on 16 vCPUs (AMD EPYC).", "rev-vdW-DF2 search for a saddle and its ends in our DFT code, with the learned potential PET-MAD choosing the steps (116 atoms): 2,643 s on 16 vCPUs (Intel Xeon).", "r²SCAN+rVV10 single point on a slab in our DFT code, with a search for lower electronic states, 2 runs (108 to 116 atoms): 134 to 257 s each on 16 vCPUs (AMD EPYC, Intel Xeon).", "optB88-vdW single point on a slab in our DFT code, with a search for lower electronic states, 2 runs (108 to 116 atoms): 39 to 64 s each on 16 vCPUs (AMD EPYC).", "RPBE single point on a slab in our DFT code, with a search for lower electronic states, 2 runs (108 to 116 atoms): 35 to 44 s each on 16 vCPUs (AMD EPYC, Intel Xeon).", "rev-vdW-DF2 force constants of an adsorbate by finite differences in our DFT code, 2 runs (116 atoms): 548 to 731 s each on 16 vCPUs (Intel Xeon)."]}